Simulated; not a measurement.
{"formula": "ZrO2", "space_group": "P2_1/c", "property": "a dopant's or impurity's charge states, levels and formation energy", "of": {"defect": "Ga on Zr's site"}, "series": ["Guests on Zr's site in ZrO2 (P2_1/c)", "Ga on Zr's site in different crystals"], "results": {"r²SCAN": {"method": {"name": "r²SCAN supercell at one k-point, searched from several starting structures in PBEsol, with more supplied afterwards, corrected for its size, and set against HSE06's band edges", "program": "VASP 6.6.1 for the supercells and the alignment of the band edges, and our DFT code for the host's permittivities, gap in HSE06 and competing phases, with our own scripts for the search, the relaxations and the size correction", "known_error": "As it's run here, 23 levels of single acceptors were 0.20 eV from measured ones on average, or 48% of their mean depth, and mostly too deep. It gave no value for 1 more, which may be the harder ones. The tests of the method as it's run here weren't blind: the calculation, and our rules for which values count, were refined after results on those cases had been seen, though nothing was fitted to them. With earlier builds and no larger supercell, a blind test missed our pass mark on 15 acceptors, whose depths were 0.20 eV from measured ones on average (75% of the mean depth), and mostly too large. Formation energies were checked only for 8 interstitial 3d metals in Si, and were 0.43 eV (16%) from measured ones on average, and mostly too low.", "formation_energies": "They are VASP's, all lowered by 0.03 eV, which is our DFT code's difference from it on single points at a charge of −1, each with its own elements. That is because VASP's PAW files here are lighter. At a charge of +2 the shifted energy still lies about 0.12 eV above our DFT code's."}, "values": {"host_band_gap_in_HSE06_eV": 5.21, "stable_charges": [1, -1], "further_charges_may_be_stable": true, "transition_levels": [{"charges": "+1/-1", "above_valence_band_eV": 1.02, "below_conduction_band_eV": 4.18}], "formation_energy_with_fermi_level_at_valence_band_top_eV": {"+1": 1.49, "-1": 3.54}, "formation_energy_with_fermi_level_in_mid_gap_eV": 0.94, "growth_for_these_energies": {"favours_the_defect": "most", "chemical_potentials_from_elements_at_0_K_eV": {"Ga": -3.57, "Zr": -9.04}, "in_equilibrium_with": ["O₂ gas at 1000 K and 1 bar", "solid Ga₂O₃ from the Materials Project"]}}, "bader_charges": {"method": "Bader's partition of r²SCAN's density in our DFT code, on VASP's structures and spins, in units of e. They are usually much smaller than formal charges.", "by_the_cell's_charge": {"+2": {"guest": 2.0, "atom_that_it_replaces": 2.69, "nearest_neighbours": [{"element": "O", "count": 5, "mean_charge": -1.16, "in_the_perfect_crystal": -1.36}]}, "+1": {"guest": 2.03, "atom_that_it_replaces": 2.69, "nearest_neighbours": [{"element": "O", "count": 5, "mean_charge": -1.21, "in_the_perfect_crystal": -1.34}]}, "−1": {"guest": 2.01, "atom_that_it_replaces": 2.69, "nearest_neighbours": [{"element": "O", "count": 6, "mean_charge": -1.33, "in_the_perfect_crystal": -1.34}]}, "−2": {"guest": 1.85, "atom_that_it_replaces": 2.69, "nearest_neighbours": [{"element": "O", "count": 6, "mean_charge": -1.34, "in_the_perfect_crystal": -1.34}]}}}, "second_code": {"method": "Our DFT code repeated the stable states in r²SCAN as single points on VASP's structures and spins, with its own PAW files and its own energies of the elements. It then searched each for a lower electronic state, with the spin free and the atoms held. The structures, the band edges, any change in a larger supercell and any hydrogen-like estimate are taken from the first calculation, so those aren't checked.", "levels_above_valence_band": {"(+1/−1)": {"VASP_eV": 1.02, "dft_eV": 1.06, "difference_as_percent_of_the_gap": 0.6}}, "formation_energy_from_the_elements_in_mid_gap": {"VASP_eV": 6.44, "dft_eV": 6.41, "difference_as_percent": -0.5}, "search_by_charge": {"+2": "It found no state more than 0.05 eV lower.", "+1": "It found no state more than 0.05 eV lower.", "−1": "It found no state more than 0.05 eV lower.", "−2": "It found no state more than 0.05 eV lower."}}}, "HSE06": {"method": {"name": "HSE06 supercell at one k-point, with the atoms relaxed from where r²SCAN left them after a search in PBEsol, and from the structures that were supplied afterwards, and corrected for its size", "program": "Our DFT code, after the semilocal runs in VASP 6.6.1, with our own scripts for the search, the relaxations and the size correction", "known_error": "As it's run here, 22 levels of single acceptors were 0.12 eV from measured ones on average, or 29% of their mean depth. It gave no value for 2 more, which may be the harder ones. The tests of the method as it's run here weren't blind: the calculation, and our rules for which values count, were refined after results on those cases had been seen, though nothing was fitted to them."}, "values": {"host_band_gap_eV": 5.29, "stable_charges": [1, -1, -3], "further_charges_may_be_stable": true, "transition_levels": [{"charges": "+1/-1", "above_valence_band_eV": 1.22, "below_conduction_band_eV": 4.07}, {"charges": "-1/-3", "above_valence_band_eV": 5.27, "below_conduction_band_eV": 0.01}]}}, "DD-RSH-CAM": {"method": {"name": "DD-RSH-CAM supercell at one k-point, with the atoms relaxed from where r²SCAN left them after a search in PBEsol, and from the structures that were supplied afterwards, and corrected for its size", "program": "Our DFT code, after the semilocal runs in VASP 6.6.1, with our own scripts for the search, the relaxations and the size correction", "known_error": "As it's run here, 20 levels of single acceptors were 0.53 eV from measured ones on average, or 122% of their mean depth, and mostly too deep. We count that as a miss. It gave no value for 4 more, which may be the harder ones. The tests of the method as it's run here weren't blind: the calculation, and our rules for which values count, were refined after results on those cases had been seen, though nothing was fitted to them."}, "values": {"host_band_gap_eV": 6.33, "stable_charges": [1, -1, -3], "further_charges_may_be_stable": true, "transition_levels": [{"charges": "+1/-1", "above_valence_band_eV": 1.96, "below_conduction_band_eV": 4.37}, {"charges": "-1/-3", "above_valence_band_eV": 6.0, "below_conduction_band_eV": 0.33}]}}}, "agreement": "The functionals r²SCAN, HSE06 and DD-RSH-CAM agree that this defect can turn positive (a donor level) or negative (an acceptor level), but not on its charges: in r²SCAN it is stable at a charge of +1 and −1; in HSE06 and DD-RSH-CAM at +1, −1 and −3. A level counts here however deep it is, and needn't dope the crystal. In r²SCAN a state at a disputed charge isn't counted, so that difference may not be real. Further charges may be stable in each. Of the levels that can be compared, (+1/−1) differs most: r²SCAN, HSE06 and DD-RSH-CAM put it 20%, 23% and 31% of the way up their gaps, and differ by 11% of the gap. These results aren't independent: they share the structures that were supplied, the hybrids otherwise start from r²SCAN's structures and spins, or from each other's, and try no other charge, and r²SCAN takes HSE06's band edges.", "formation_energy_from_the_elements_in_mid_gap": {"about": "The guest comes from its element at 0 K, and any atom that it replaces returns to its own, so no compound limits their chemical potentials. The Fermi level is in the middle of HSE06's gap, and each method has its own lowest charge there. The elements have r²SCAN's structures and magnetic orders in each method, but for weak moments and moves worth under 0.05 eV, and any change that r²SCAN found in a larger supercell is added in each. Unless it's noted otherwise, the r²SCAN and rev-vdW-DF2 values are VASP's, shifted by our DFT code's difference from it on single points in r²SCAN. The HSE06 value comes from the same code and supercells as its levels, with no dispersion forces. The rev-vdW-DF2 value comes from single points in VASP on r²SCAN's structures and spins, at each charge within 0.5 eV of the lowest in r²SCAN. HSE06's and rev-vdW-DF2's formation energies haven't been checked against measurements. HSE06's value rests on elemental Zr, and a hybrid is poorly suited to a metal with partly filled d bands.", "r²SCAN": {"program": "VASP, shifted towards our DFT code", "charge": -1, "energy_eV": 6.41}, "HSE06": {"program": "our DFT code", "charge": -1, "energy_eV": 6.44, "by_charge_with_fermi_level_at_valence_band_top_eV": {"+1": 6.65, "−1": 9.08, "−3": 19.63}}, "rev-vdW-DF2": {"program": "VASP, shifted towards our DFT code", "charge": -1, "energy_eV": 6.08}, "agreement": {"on_the_sign": "they agree", "spread_eV": 0.36, "spread_as_percent_of_the_mean_size": 6}}, "explaining_quantities": {"about": "These are for the first supercell, and the charges that came out stable, except those whose energy is only an estimate. Each functional relaxes from the last one's structure, and stops once it's predicted to gain under 8 meV more (16 in r²SCAN, after its first step), so distances may be a few hundredths of an Å off its own minimum, or still the last one's. One k-point can split bonds that should be equal, by as much as 6% for a soft centre in a narrow gap, and so a splitting of that size doesn't show a real distortion. A guest's move off its site may be false too. Orbitals are Kohn–Sham ones at the supercell's one k-point, which misses the band edges, and count from that functional's own valence-band top with no correction for the cell's charge, so they aren't transition levels. The nearest atoms needn't all be bonded.", "host_band_edges_on_r²SCAN's_structure_with_the_mean_potentials_aligned": {"r²SCAN": {"valence_band_top_eV": 0.0, "conduction_band_bottom_eV": 4.15}, "HSE06": {"valence_band_top_eV": -0.7, "conduction_band_bottom_eV": 4.51}}, "host_static_permittivity_in_r²SCAN_principal_values": [16.5, 21.0, 22.8], "r²SCAN": {"moments_and_shares": "within VASP's atomic spheres", "nearest_atoms_of_the_replaced_atom_Å": {"O": [2.06, 2.07, 2.15, 2.16, 2.17, 2.26, 2.26]}, "by_charge": {"+2": {"is_settled": false, "nearest_atoms_Å": {"O": [1.9, 1.92, 1.95, 1.95, 2.03, 2.51, 2.59]}, "guest_off_its_site_Å": 0.61, "largest_move_of_a_host_atom_Å": 1.36, "the_cell's_moment_μB": 1, "moment_on_the_guest_μB": -0.01, "highest_filled_orbital": {"eV": -0.04, "percent_on_the_guest": 0}, "lowest_empty_orbital": {"eV": 1.05, "percent_on_the_guest": 1}}, "+1": {"nearest_atoms_Å": {"O": [1.89, 1.94, 1.96, 1.98, 2.04, 2.32, 2.78]}, "guest_off_its_site_Å": 0.44, "largest_move_of_a_host_atom_Å": 1.14, "the_cell's_moment_μB": 0, "highest_filled_orbital": {"eV": -0.07, "percent_on_the_guest": 0}, "lowest_empty_orbital": {"eV": 3.61, "percent_on_the_guest": 1}}, "-1": {"no_atom_moved_in_this_functional": true, "nearest_atoms_Å": {"O": [1.95, 2.0, 2.06, 2.07, 2.11, 2.24, 2.7]}, "guest_off_its_site_Å": 0.17, "largest_move_of_a_host_atom_Å": 0.27, "the_cell's_moment_μB": 0, "highest_filled_orbital": {"eV": 0.02, "percent_on_the_guest": 0}, "lowest_empty_orbital": {"eV": 4.32, "percent_on_the_guest": 5}}, "-2": {"is_settled": false, "nearest_atoms_Å": {"O": [1.95, 2.02, 2.05, 2.18, 2.21, 2.21, 2.66]}, "guest_off_its_site_Å": 0.19, "largest_move_of_a_host_atom_Å": 0.21, "the_cell's_moment_μB": 1, "moment_on_the_guest_μB": 0.15, "highest_filled_orbital": {"eV": 4.13, "percent_on_the_guest": 17}, "lowest_empty_orbital": {"eV": 4.32, "percent_on_the_guest": 10}}}}, "HSE06": {"moments_and_shares": "Hirshfeld's and Voronoi's, in our DFT code", "nearest_atoms_of_the_replaced_atom_Å": {"O": [2.06, 2.06, 2.15, 2.15, 2.17, 2.26, 2.27]}, "by_charge": {"+2": {"is_settled": false, "nearest_atoms_Å": {"O": [1.88, 1.9, 1.96, 1.96, 2.03, 2.59, 2.61]}, "guest_off_its_site_Å": 0.65, "largest_move_of_a_host_atom_Å": 1.41, "the_cell's_moment_μB": 1, "moment_on_the_guest_μB": 0.0, "highest_filled_orbital": {"eV": -0.04, "percent_on_the_guest": 0}, "lowest_empty_orbital": {"eV": 2.55, "percent_on_the_guest": 1}}, "+1": {"nearest_atoms_Å": {"O": [1.87, 1.92, 1.96, 1.98, 2.04, 2.4, 2.77]}, "guest_off_its_site_Å": 0.46, "largest_move_of_a_host_atom_Å": 1.16, "the_cell's_moment_μB": 0, "highest_filled_orbital": {"eV": -0.08, "percent_on_the_guest": 0}, "lowest_empty_orbital": {"eV": 5.42, "percent_on_the_guest": 1}}, "-1": {"nearest_atoms_Å": {"O": [1.93, 2.0, 2.04, 2.07, 2.1, 2.26, 2.72]}, "guest_off_its_site_Å": 0.17, "largest_move_of_a_host_atom_Å": 0.29, "the_cell's_moment_μB": 0, "highest_filled_orbital": {"eV": 0.0, "percent_on_the_guest": 0}, "lowest_empty_orbital": {"eV": 5.45, "percent_on_the_guest": 4}}, "-3": {"nearest_atoms_Å": {"O": [2.08, 2.14, 2.26, 2.5, 2.58, 2.65, 2.67]}, "guest_off_its_site_Å": 0.17, "largest_move_of_a_host_atom_Å": 0.35, "the_cell's_moment_μB": 0, "highest_filled_orbital": {"eV": 3.92, "percent_on_the_guest": 46}, "lowest_empty_orbital": {"eV": 5.49, "percent_on_the_guest": 0}}}}, "DD-RSH-CAM": {"moments_and_shares": "Hirshfeld's and Voronoi's, in our DFT code", "nearest_atoms_of_the_replaced_atom_Å": {"O": [2.05, 2.07, 2.14, 2.14, 2.16, 2.27, 2.29]}, "by_charge": {"+2": {"is_settled": false, "nearest_atoms_Å": {"O": [1.87, 1.89, 1.96, 1.96, 2.02, 2.6, 2.63]}, "guest_off_its_site_Å": 0.67, "largest_move_of_a_host_atom_Å": 1.48, "the_cell's_moment_μB": 1, "moment_on_the_guest_μB": 0.0, "highest_filled_orbital": {"eV": -0.02, "percent_on_the_guest": 0}, "lowest_empty_orbital": {"eV": 4.09, "percent_on_the_guest": 1}}, "+1": {"nearest_atoms_Å": {"O": [1.88, 1.93, 1.96, 1.98, 2.03, 2.34, 2.77]}, "guest_off_its_site_Å": 0.46, "largest_move_of_a_host_atom_Å": 1.17, "the_cell's_moment_μB": 0, "highest_filled_orbital": {"eV": -0.08, "percent_on_the_guest": 0}, "lowest_empty_orbital": {"eV": 6.48, "percent_on_the_guest": 1}}, "-1": {"nearest_atoms_Å": {"O": [1.92, 1.98, 2.02, 2.07, 2.07, 2.31, 2.75]}, "guest_off_its_site_Å": 0.18, "largest_move_of_a_host_atom_Å": 0.32, "the_cell's_moment_μB": 0, "highest_filled_orbital": {"eV": -0.01, "percent_on_the_guest": 0}, "lowest_empty_orbital": {"eV": 6.52, "percent_on_the_guest": 2}}, "-3": {"nearest_atoms_Å": {"O": [2.08, 2.13, 2.24, 2.55, 2.63, 2.66, 2.7]}, "guest_off_its_site_Å": 0.2, "largest_move_of_a_host_atom_Å": 0.37, "the_cell's_moment_μB": 0, "highest_filled_orbital": {"eV": 4.3, "percent_on_the_guest": 48}, "lowest_empty_orbital": {"eV": 6.53, "percent_on_the_guest": 0}}}}}, "structure": {"host": {"relaxed_in": "r²SCAN", "relaxed_by": "our DFT code", "cell": {"a": 5.153, "b": 5.225, "c": 5.33, "beta": 99.41}, "sites": [["Zr", "4e", 0.2239, 0.0421, 0.2903], ["O", "4e", 0.0504, 0.7427, 0.5221], ["O", "4e", 0.4311, 0.167, 0.6554]], "starting_structure": "a measured one from the Crystallography Open Database"}, "defect_in_r²SCAN": {"supercell_vectors_Å": [[6.014, -5.225, -5.27], [6.014, 5.225, -5.27], [3.43, 0.0, 10.51]], "the_16_nearest_atoms_from_the_guest_by_charge_Å": {"+2, not settled": [["O", -1.03, 1.24, 1.01], ["O", -0.16, -1.35, -1.36], ["O", 1.92, 0.25, -0.2], ["O", -0.52, -1.43, 1.23], ["O", -0.49, 1.19, -1.57], ["O", 1.32, 0.72, 2.01], ["O", 2.01, 1.5, -0.68], ["O", -2.86, -0.98, 0.37], ["Zr", -1.68, -2.53, -0.38], ["Zr", -2.13, -0.33, 2.26], ["Zr", -1.66, 2.77, -0.39], ["Zr", -1.22, -0.29, -3.01], ["Zr", 0.21, 2.32, 2.61], ["Zr", 0.97, 2.33, -2.64], ["O", -2.4, -1.83, -2.32], ["O", -3.38, 1.65, -0.71]], "+1": [["O", 1.74, -0.74, 0.0], ["O", -1.09, -1.25, 1.0], ["O", 0.11, 1.57, -1.17], ["O", 0.77, 1.04, 1.5], ["O", -0.7, -1.04, -1.6], ["O", -1.67, 1.41, 0.76], ["O", -1.14, 1.56, -2.0], ["Zr", 2.48, -0.08, 1.92], ["Zr", -2.23, -2.26, -0.66], ["Zr", -2.68, -0.06, 1.96], ["O", 1.29, -1.58, 2.66], ["Zr", -0.43, 2.49, 2.31], ["O", -3.48, -0.82, 0.12], ["Zr", -0.4, -2.75, 2.37], ["O", 1.2, -3.37, -0.97], ["Zr", -2.21, 2.97, -0.62]], "-1": [["O", 1.63, -1.05, 0.19], ["O", 1.0, 1.52, -0.84], ["O", 0.68, 0.71, 1.81], ["O", -0.76, -1.26, -1.46], ["O", -1.6, 1.11, 0.79], ["O", -1.19, -1.52, 1.13], ["O", -1.38, 1.28, -1.93], ["Zr", 2.39, -0.37, 2.09], ["Zr", -0.52, 2.2, 2.48], ["Zr", -2.3, -2.49, -0.53], ["Zr", -2.76, -0.38, 2.08], ["Zr", -2.29, 2.63, -0.55], ["Zr", 0.31, 2.21, -2.75], ["O", 1.19, -1.89, 2.82], ["Zr", -1.9, -0.32, -3.15], ["O", 2.06, -1.88, -2.46]], "-2, not settled": [["O", 1.65, -1.03, 0.17], ["O", 0.99, 1.55, -0.83], ["O", 0.65, 0.72, 1.81], ["O", -0.78, -1.35, -1.52], ["O", -1.2, -1.5, 1.1], ["O", -1.68, 1.16, 0.85], ["O", -1.39, 1.23, -1.9], ["Zr", 2.37, -0.37, 2.07], ["Zr", -0.56, 2.2, 2.48], ["Zr", -2.32, -2.49, -0.54], ["Zr", -2.77, -0.37, 2.07], ["Zr", 0.29, 2.21, -2.73], ["Zr", -2.31, 2.62, -0.54], ["O", 1.18, -1.89, 2.8], ["Zr", -1.91, -0.34, -3.15], ["O", -3.57, -1.02, 0.18]]}}}, "notes": {"on all the methods": ["Charges from +2 to −3 were calculated, in a supercell of 72 atoms whose images lie 9.6 Å apart. There, at one mean-value k-point, away from Γ, VASP relaxed 90 defect structures with PBEsol, and then, with r²SCAN, the best at each charge that the defect held. A relaxation stops, often at its first step in the second functional, once it is predicted to gain under 4 meV more in the first or 8 meV in the second (16 after its first step), and that gain is counted. One that runs out of steps may have up to 50 meV left. The size correction (after Kumagai and Oba) uses a static permittivity of 17 to 23 by axis. Of the structures in PBEsol, 40 began from random distortions, at charges of +1, −1, −2 and −3, and twelve of these came to no usable end. Where PBEsol left other forms near the best there, the lowest few were relaxed in r²SCAN too. Last, one in PBEsol began from the best structure of a nearby charge. That stage found no clearly lower state that is counted. After all that, one more structure was supplied, since other runs of ours suggested a lower state or a further stable charge. At +2 there was one from a separate search of ours for the same defect, in r²SCAN and HSE06, whose moves of the atoms were copied from a wider supercell. That one was relaxed in r²SCAN in the first supercell. At +2 it gave the only state that the defect holds by itself in r²SCAN. This study's search in PBEsol hadn't reached +2. No such find was supplied at other charges.", "With r²SCAN, VASP also ran the states that are stable or nearly so in a larger supercell, of 144 atoms whose images lie 12.5 Å apart, but at a charge of −2, a carrier that was held in the first cell didn't stay localised there by our test, which can be too strict. So they all keep the first cell's energies, of which that state's is less sure than usual.", "This Ga has no valence electron left to give once the defect's charge is −1, so at +1 the further holes are on the host's atoms.", "Only the nearest neighbours are listed, so longer bonds may be left out.", "Every value leaves out spin–orbit coupling, which in r²SCAN hardly changes the host's gap.", "The host was relaxed with its symmetry kept. On a coarser k-mesh that both codes took, VASP's gap with the supercell's PAW files differs from our DFT code's in HSE06 by +0.003 eV (+0.1%), and in DD-RSH-CAM by +0.014 eV (+0.2%).", "DD-RSH-CAM's share of exact exchange comes from the electronic permittivity in r²SCAN, and wasn't made self-consistent. Fitted to the screening in the random-phase approximation on r²SCAN's bands, its inverse range is 1.47 Å⁻¹.", "The search can still miss a lower structure. In 91 settled defects of a random sample, twelve further random starting structures at each charge that they held lowered the least energy at some Fermi level by over 0.1 eV in 11, in r²SCAN's first supercell. The median of those falls was 0.4 eV (17% of the gap), and the largest 1.9 eV. Counting unstable charges too, 27 of 424 states fell by over 0.1 eV. This record's values include no such further random structures.", "To scale any error here, 0.1 eV is 1.9% of this crystal's gap in HSE06. The tests and other runs of ours that the methods' notes cite mostly used earlier builds of the programs."], "on r²SCAN": ["Aligned by the mean electrostatic potential, HSE06's valence-band top lies 0.70 eV below r²SCAN's, and its conduction-band bottom 0.36 eV above r²SCAN's, whose gap is 4.15 eV with the supercell's settings. Unless it is said below, a deep level stays put while those edges move, so its depth changes by that edge's shift.", "The level (+1/−1) takes more than one electron at once, but there the charge 0 lies 0.05 eV higher with its hole self-trapped (and its self-interaction taken out), so near that a negative U isn't shown. It isn't clear whether one of its orbitals shifts with a band edge from r²SCAN to HSE06, which leaves its level (−1/−2) unsettled.", "At a charge of −1, it has 6 O at 1.95 to 2.24 Å, where Zr had 7 O at 2.05 to 2.27 Å (of which 1 O is now 2.70 Å away). At a charge of −2, with one unpaired electron and 39% of the atoms' spin on one Ga and two Zr, it has 6 O at 1.95 to 2.21 Å, where Zr had 7 O at 2.05 to 2.27 Å (of which 1 O is now 2.66 Å away). At a charge of +1, it has 6 O at 1.89 to 2.32 Å, where Zr had 7 O at 2.05 to 2.27 Å (of which 1 O is now 2.78 Å away), and lies 0.4 Å off the site, and one O atom has moved 1.1 Å off its site, and two O have formed a bond of 1.50 Å. At a charge of +2, with one unpaired electron and 74% of the atoms' spin on two O, it has 5 O at 1.90 to 2.03 Å, where Zr had 7 O at 2.05 to 2.27 Å (of which 2 O are now 2.51 to 2.59 Å away), and lies 0.6 Å off the site, and one O atom has moved 1.4 Å off its site, and two O have formed a bond of 1.34 Å.", "The following capture's numbers are only for information, and aren't settled, since one of its two states is never stable. At a charge of 0 the defect can capture an electron from the conduction-band bottom, which frees 4.23 eV. The atoms then move, by 2.5 amu^½ Å in mass-weighted distance, and give 1.15 eV to phonons, so the emission peaks at 3.09 eV. Of that relaxation, 0.33 eV is the correction for the cell's size, mostly for the ions' polarisation beyond it. The motion and its forces are only those within the cell. By the forces that set off that motion, the phonons' mean energy is 50 meV, and so the Huang–Rhys factor is 23. That makes the band 0.56 eV wide at half its height in the cold, and 0.65 eV at 300 K. The two states' parabolas cross 2.1 eV up, which is the classical barrier to capture without light. Any error in HSE06's gap passes into these energies. This capture is at the level (0/−1), 0.97 eV above the valence-band top and 4.23 eV below the conduction-band bottom. That isn't among the levels above, since the state at a charge of 0 misses being stable by 0.05 eV where it comes nearest. In that state the hole traps itself. 76% of its orbital is on one O. The O's bond to Ga, of 2.00 Å, lengthens by 0.08 Å, and its 2 bonds to Zr, of 2.08 to 2.15 Å, lengthen by between 0.14 and 0.21 Å.", "The study stops at a charge of +2, though the defect may have more electrons to lose. So a level may be missing, and the formation energy too high where the Fermi level is low.", "At a charge of +2 the last hole lies on the host, is repelled by the defect, and is bound by less than the valence-band top moves from r²SCAN to HSE06, so that charge isn't counted. The energy at a charge of −2 turns on whether one of its orbitals shifts with a band edge from r²SCAN to HSE06, so neither that nor its levels are settled. Whether a charge more positive than +1 is stable isn't known, since that turns on an energy that this method can't give. Whether a charge more negative than −1 is stable isn't known, since that turns on an energy that this method can't give.", "These numbers aren't settled, and are only for information. With the Fermi level at the valence-band top, the formation energy came out at 0.88 eV at a charge of +2, 8.72 eV at −2 and 13.99 eV at −3. Counted from the valence-band top, the runs put the level (+2/+1) at 0.62 eV and the level (−1/−2) at 5.18 eV.", "With the Fermi level at the valence-band top, the formation energy is 2.57 eV at a charge of 0. By these runs that charge is never stable.", "O₂ is taken as no richer than at 1000 K and 1 bar, and all else is at 0 K. With the Fermi level less than 1.67 eV below the conduction-band bottom its energy is below zero, so it would form until it had pushed the Fermi level back.", "HSE06 often makes so wide a gap too narrow, by a few tenths of an eV or, in the widest, by over 2 eV, so levels may lie further from one edge or both than is given, and one just inside the true gap may be missed. The edges' error also passes into the formation energies of charged states, and of those with a shallow or localised carrier.", "The chemical potentials rest on energies at 0 K in r²SCAN, by our DFT code, of the elements, the host and any competing phases, each relaxed within its symmetry and searched for lower magnetic states in small cells. Those phases were picked from lists of known and predicted crystals by earlier calculations and learned potentials' estimates, so one may have been missed. Unmeasured cells that seem to be only the host with a little of the guest weren't counted.", "Between the charges +2 and +1 this Ga's Bader charge changes by only 0.03 e, so the carriers that make that difference probably lie mostly on the host's atoms.", "Between the charges +1 and −1 this Ga's Bader charge changes by only 0.02 e, so the carriers that make that difference probably lie mostly on the host's atoms."], "on HSE06": ["Our DFT code then relaxed the perfect cell and seven of the defect's structures in HSE06, on the same lattice. The perfect cell's atoms moved by up to 0.01 Å, which gained 0.04 eV, and the defect's structures were given the same moves beforehand. The valence-band top and the gap of 5.29 eV are HSE06's by our DFT code for the crystal's own cell, whose atoms were relaxed likewise, but on a k-mesh and with its symmetry kept. That widened the gap by 0.08 eV.", "A charge of +2 isn't counted, since in r²SCAN the last carrier at +2 lies on the host, and is repelled by the defect.", "At each structure's end our DFT code searched for a lower electronic state, with the net spin free. The atoms were held in that search, so it can miss a state that is lower only once they have moved. For the states that count it found none more than 0.03 eV lower.", "Last, this hybrid relaxed the defect straight from each supplied structure. At +2 that gave the state that counts, whose gain on relaxing is from there.", "As the Fermi level rises through the gap, the defect's charge seems to go from +2 to +1, then −1, then −3. (+2/+1) isn't settled, and came out 0.65 eV above the valence-band top and 4.64 eV below the conduction-band bottom. (+1/−1) lies 1.22 eV above the valence-band top and 4.07 eV below the conduction-band bottom. It takes more than one electron at once (negative U), and there the charge 0 lies 0.41 eV higher. (−1/−3) lies 5.27 eV above the valence-band top and 0.01 eV below the conduction-band bottom. It takes more than one electron at once (negative U), and there the charge −2 lies 0.18 eV higher.", "Counting from the valence-band top, the study from r²SCAN's energies, in HSE06's gap of 5.21 eV on r²SCAN's structure, has (+2/+1) at 0.62 eV; (+1/−1) at 1.02 eV; (−1/−2) at 5.18 eV. Not all of that study's levels are settled.", "At a charge of −1, it has 6 O at 1.93 to 2.26 Å, where Zr had 7 O at 2.05 to 2.27 Å (of which 1 O is now 2.72 Å away). At a charge of +1, it has 5 O at 1.87 to 2.04 Å, where Zr had 7 O at 2.05 to 2.27 Å (of which 2 O are now 2.40 to 2.77 Å away), and lies 0.5 Å off the site, and one O atom has moved 1.2 Å off its site, and two O have formed a bond of 1.45 Å. At a charge of −3, it has 4 O at 2.08 to 2.50 Å, where Zr had 7 O at 2.05 to 2.27 Å (of which 3 O are now 2.58 to 2.67 Å away). At a charge of +2, with one unpaired electron and 84% of the atoms' spin on two O, it has 5 O at 1.88 to 2.03 Å, where Zr had 7 O at 2.05 to 2.27 Å (of which 2 O are now 2.60 Å away), and lies 0.7 Å off the site, and one O atom has moved 1.4 Å off its site, and two O have formed a bond of 1.30 Å.", "The defect's own relaxation in HSE06 gained 0.45 eV at +2, 0.06 eV at +1, 0.54 eV at 0, 0.02 eV at −1, 0.02 eV at −2 and 0.12 eV at −3.", "The following capture's numbers are only for information, and aren't settled, since one of its two states isn't counted as stable. At a charge of 0 the defect can capture an electron from the conduction-band bottom, which frees 4.48 eV. The atoms then move, by 3.0 amu^½ Å in mass-weighted distance, and give 1.38 eV to phonons, so the emission peaks at 3.10 eV. Of that relaxation, 0.35 eV is the correction for the cell's size, mostly for the ions' polarisation beyond it. The motion and its forces are only those within the cell. By the forces that set off that motion, the phonons' mean energy is 48 meV, and so the Huang–Rhys factor is 29. That makes the band 0.61 eV wide at half its height in the cold, and 0.71 eV at 300 K. The two states' parabolas cross 1.7 eV up, which is the classical barrier to capture without light. Any error in HSE06's gap passes into these energies. This capture is at the level (0/−1), 0.81 eV above the valence-band top and 4.48 eV below the conduction-band bottom. That isn't among the levels above, since the state at a charge of 0 misses being stable by 0.41 eV where it comes nearest. In that state, with one unpaired electron and 83% of the atoms' spin on one O, it has 6 O at 1.92 to 2.13 Å, where Zr had 7 O at 2.05 to 2.27 Å (of which 1 O is now 2.85 Å away), and lies 0.3 Å off the site.", "That near the conduction-band bottom, and at so high a charge, (−1/−3) may not lie in the gap at all, given the error of the correction for the cell's size. The study stops at a charge of +2, though the defect may have more electrons to lose. So a level may be missing where the Fermi level is low.", "HSE06 often makes so wide a gap too narrow, by a few tenths of an eV or, in the widest, by over 2 eV, so levels may lie further from one edge or both than is given, and one just inside the true gap may be missed.", "The search can miss holes that are trapped on separate anions, and the hybrid was given a further start for them only where its notes say so, on one choice of atoms. So a state with several holes may lie lower than any here, by some tenths of an eV or more, which would move or add levels on the valence band's side."], "on DD-RSH-CAM": ["Our DFT code then relaxed the perfect cell and seven of the defect's structures in DD-RSH-CAM, on the same lattice. The perfect cell's atoms moved by up to 0.06 Å, which gained 0.17 eV, and the defect's structures were given the same moves beforehand. The valence-band top and the gap of 6.33 eV are DD-RSH-CAM's by our DFT code for the crystal's own cell, whose atoms were relaxed likewise, but on a k-mesh and with its symmetry kept. That widened the gap by 0.17 eV. DD-RSH-CAM's share of exact exchange falls from 100% at short range to 21% at long range, which is the inverse of the crystal's electronic permittivity, and is half way between at 0.3 Å. Where a band edge is made of d levels whose shell isn't full, DD-RSH-CAM's gap can be far too wide: by 1 to 3 eV in the monoxides from MnO to NiO (Liu et al., 2020, J. Phys.: Condens. Matter 32, 015502). In our tests it is 0.7 eV too wide in TiO₂, whose shell is empty, and in LiCoO₂, whose cobalt has no moment, it is 6.5 eV where HSE06 gives 4.2.", "A charge of +2 isn't counted, since in r²SCAN the last carrier at +2 lies on the host, and is repelled by the defect.", "At each structure's end our DFT code searched for a lower electronic state, with the net spin free. The atoms were held in that search, so it can miss a state that is lower only once they have moved. For the states that count it found none more than 0.03 eV lower.", "Last, this hybrid relaxed the defect straight from each supplied structure. At +2 that gave the state that counts, whose gain on relaxing is from there.", "As the Fermi level rises through the gap, the defect's charge seems to go from +2 to +1, then −1, then −3. (+2/+1) isn't settled, and came out 1.35 eV above the valence-band top and 4.98 eV below the conduction-band bottom. (+1/−1) lies 1.96 eV above the valence-band top and 4.37 eV below the conduction-band bottom. It takes more than one electron at once (negative U), and there the charge 0 lies 0.22 eV higher. (−1/−3) lies 6.00 eV above the valence-band top and 0.33 eV below the conduction-band bottom. It takes more than one electron at once (negative U), and there the charge −2 lies 0.24 eV higher.", "Counting from the valence-band top, the study from r²SCAN's energies, in HSE06's gap of 5.2 eV, has (+2/+1) at 0.62 eV; (+1/−1) at 1.02 eV; (−1/−2) at 5.18 eV. That puts (+2/+1) 4.59 eV, (+1/−1) 4.18 eV and (−1/−2) 0.03 eV below HSE06's conduction-band bottom. Not all of that study's levels are settled.", "At a charge of −1, it has 6 O at 1.92 to 2.31 Å, where Zr had 7 O at 2.05 to 2.30 Å (of which 1 O is now 2.75 Å away). At a charge of +1, it has 6 O at 1.88 to 2.34 Å, where Zr had 7 O at 2.05 to 2.30 Å (of which 1 O is now 2.77 Å away), and lies 0.5 Å off the site, and one O atom has moved 1.2 Å off its site, and two O have formed a bond of 1.44 Å. At a charge of −3, it has 3 O at 2.08 to 2.24 Å, where Zr had 7 O at 2.05 to 2.30 Å (of which 4 O are now 2.55 to 2.70 Å away). At a charge of +2, with one unpaired electron and 88% of the atoms' spin on two O, it has 5 O at 1.87 to 2.02 Å, where Zr had 7 O at 2.05 to 2.30 Å (of which 2 O are now 2.60 to 2.63 Å away), and lies 0.7 Å off the site, and one O atom has moved 1.5 Å off its site, and two O have formed a bond of 1.28 Å.", "The defect's own relaxation in DD-RSH-CAM gained 0.59 eV at +2, 0.08 eV at +1, 0.95 eV at 0, 0.03 eV at −1, 0.02 eV at −2 and 0.19 eV at −3.", "The following capture's numbers are only for information, and aren't settled, since one of its two states isn't counted as stable. At a charge of 0 the defect can capture an electron from the conduction-band bottom, which frees 4.59 eV. The atoms then move, by 3.3 amu^½ Å in mass-weighted distance, and give 1.62 eV to phonons, so the emission peaks at 2.97 eV. Of that relaxation, 0.37 eV is the correction for the cell's size, mostly for the ions' polarisation beyond it. The motion and its forces are only those within the cell. By the forces that set off that motion, the phonons' mean energy is 49 meV, and so the Huang–Rhys factor is 33. That makes the band 0.66 eV wide at half its height in the cold, and 0.77 eV at 300 K. The two states' parabolas cross 1.4 eV up, which is the classical barrier to capture without light. Any error in DD-RSH-CAM's gap passes into these energies. This capture is at the level (0/−1), 1.73 eV above the valence-band top and 4.59 eV below the conduction-band bottom. That isn't among the levels above, since the state at a charge of 0 misses being stable by 0.22 eV where it comes nearest. In that state, with one unpaired electron and 89% of the atoms' spin on one O, it has 6 O at 1.92 to 2.15 Å, where Zr had 7 O at 2.05 to 2.30 Å (of which 1 O is now 2.88 Å away), and lies 0.4 Å off the site.", "The study stops at a charge of +2, though the defect may have more electrons to lose. So a level may be missing where the Fermi level is low.", "The search can miss holes that are trapped on separate anions, and the hybrid was given a further start for them only where its notes say so, on one choice of atoms. So a state with several holes may lie lower than any here, by some tenths of an eV or more, which would move or add levels on the valence band's side."]}, "run_times": ["HSE06 single point, with a search for lower states, in our DFT code, 2 runs (72 atoms): 13 to 16 s each on one H200.", "HSE06 relaxation, with a search for lower states, in our DFT code, 7 runs (72 atoms): 16 to 34 s each on one H200.", "HSE06 band edges of the host in our DFT code (12 atoms): 12 s on 16 vCPUs (AMD EPYC).", "HSE06 relaxation of the host's own cell in our DFT code (12 atoms): 41 s on 8 vCPUs (AMD EPYC).", "HSE06 band edges of the host in our DFT code (12 atoms): 31 s on 8 vCPUs (Intel Xeon).", "DD-RSH-CAM single point, with a search for lower states, in our DFT code, 2 runs (72 atoms): 12 to 27 s each on one H200.", "DD-RSH-CAM relaxation, with a search for lower states, in our DFT code, 7 runs (72 atoms): 20 to 48 s each on one H200.", "DD-RSH-CAM band edges of the host in our DFT code (12 atoms): 20 s on 16 vCPUs (AMD EPYC).", "DD-RSH-CAM relaxation of the host's own cell in our DFT code (12 atoms): 230 s on 8 vCPUs (Intel Xeon).", "DD-RSH-CAM band edges of the host in our DFT code (12 atoms): 51 s on 8 vCPUs (AMD EPYC).", "HSE06 relaxation, with a search for lower states, in our DFT code (72 atoms): 27 s on one H100.", "DD-RSH-CAM relaxation, with a search for lower states, in our DFT code (72 atoms): 45 s on one H100.", "HSE06 single point of a reference in our DFT code, 2 runs (2 to 4 atoms): 37 to 41 s each on 8 vCPUs (AMD EPYC).", "r²SCAN single point, with a search for lower states, in our DFT code, 5 runs (72 atoms): 47 to 96 s each on 8 vCPUs (AMD EPYC, AMD EPYC 9755, Intel Xeon).", "r²SCAN single point of a reference in our DFT code, 2 runs (2 to 4 atoms): 4 to 8 s each on 8 vCPUs (AMD EPYC)."]}